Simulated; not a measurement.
{"film": "amorphous In–Ga–Zn oxide (In:Ga:Zn = 1:1:2)", "defect": "an oxygen vacancy", "method": "Plane-wave PAW DFT in VASP 6.6.1, with the potentials In_d, Ga_d_GW, Zn, O and H, at 450 eV, in a periodic amorphous cell of about 72 metal atoms, made self-consistent at the one k-point (¼, ¼, ¼). Each run begins with a rough one in PBEsol, which in a charged cell gives a BRMIX warning, as it starts from neutral atoms. Every run is a single point at a structure that r²SCAN relaxed in our DFT code, in a cell that a learned potential had quenched. A defect's structure is a minimum from a search about one site. It needn't be the lowest there, nor its charge the stable one. The cell has one defect for about 100 O, and a uniform background cancels any charge. Its O are matched to the perfect film's by the least movement, which also names any vacant site, and a distance from the defect is from the nearest of that site and its H. The O K edge is the absorption of X-rays by one O's 1s electron, in the dipole approximation, as the mean of three polarisations. The cell is made self-consistent, without spin, with a whole 1s electron or half of one taken from that O and from the cell, in the meta-GGA r²SCAN or LAK. With that density held, the empty levels are found at four special k-points. A line's energy is its level, plus the cost in total energy of the whole hole in the same functional, plus one constant for each method, which puts crystalline ZnO's highest peak at 537.6 eV, the median of seven published spectra, which span 1.1 eV. Lines are Gaussians, 1 eV wide at half height, and there are no vibrations or excitations of a second electron. Everything is for 528 to 548 eV. The edge is where the cross-section first reaches 0.25 Mb, the mean energy is weighted by it, and a peak is a maximum that stands out by 3% of the highest. An initial-state shift is the depth of r²SCAN's 1s level with no hole, less the mean in the perfect cell. For that, the levels of the half of the atoms that lie furthest from the defect are aligned with the perfect cell's. The O is the hydroxyl's, or at a vacancy the one within 4 Å whose level the vacancy changes most, up or down. It's compared with the O at the same site of the perfect film. A film's spectrum would be the mean over all its O. In, Ga and Zn count as bonded to O within 2.65, 2.35 and 2.5 Å, and to H within 2.45, 2.2 and 2.25, and H to O within 1.3.", "film's_making": "The film is modelled by 8 cubic, periodic and stoichiometric cells of 162 atoms, with no surface and no hydrogen of their own. A learned potential cooled each from a melt, at 30 K/ps from 1,900 to 700 K, at no pressure. Most compositions were cooled more slowly, but those like this one then tend to crystallise. r²SCAN relaxed the cells to zero pressure, though a cube keeps a shear stress of about 1 GPa, and aged them: it put a vacancy (neutral, and +2) or a proton at each O, or a hydride beside each metal atom, relaxed, undid that and relaxed again, and kept any form that was over 0.04 eV lower with no O–O or metal–metal bond. A wider search can still find lower ones. A sputtered or ALD film isn't made so, and its structure may differ.", "known_errors": "At three sites in r²SCAN with a whole hole, a 3×3×3 mesh in place of the four k-points changed the cross-section by 1% on average, and moved the edge and peaks by at most 0.1 eV, though a faint peak can come or go. No larger cell was tried, and no second code has repeated a spectrum.", "lab_check": "Six measured peaks of crystalline β-Ga₂O₃, In₂O₃ and Mg(OH)₂ were compared with our nearest ones. On the scale that we had fixed beforehand, from the highest peaks of ZnO and MgO, r²SCAN's with a whole hole were 1.0 eV off on average, or 30% of the peaks' spacing, which misses our bar of 15%. That matched different peaks of MgO, so after seeing the spectra we set the scale here on ZnO alone. On it the miss is 0.5 eV (15%) with a whole hole in either functional, which is no fresh test. Half a hole does as well on the oxides, but gives no separate first peak in the hydroxide. The heights weren't checked, and we found no measured spectrum of a film like these or of a defect.", "series": "O K edges: oxygen vacancies in amorphous In–Ga–Zn oxide (In:Ga:Zn = 1:1:2)", "cell": {"name": "cell 1, site 112", "atoms_with_no_defect": "In18 Ga18 Zn36 O90", "side_Å": 12.81, "film's_density_g/cm³": 5.67}, "charge": "0", "metals_about_the_vacant_site_in_the_perfect_film": "In2Ga", "atoms_within_4_Å_of_the_defect_or_described_below,_by_their_numbers_in_this_cell,_xyz_in_Å": "the vacant site: 0.00 0.00 0.00; In 13: -0.97 -0.09 1.76; In 5: 0.47 -2.33 0.54; Ga 20: 1.09 2.35 0.06; O 160: 1.84 1.36 -1.23; O 88: 0.30 2.06 1.71; O 97: 2.36 -1.75 -0.16; O 153: -1.33 -2.67 -0.53; Zn 36: 3.01 -0.13 -0.80; O 150: -2.36 1.48 -1.95; O 140: -0.32 3.34 -0.61; O 152: -2.12 1.65 2.66; In 7: -1.64 3.18 1.25; O 110: -2.65 -1.58 2.27; O 85: -0.49 -0.45 3.80; O 119: 0.55 -3.00 2.56", "about_this_form": ["In r²SCAN this form's highest filled level lies 0.3 to 0.7 eV under the conduction edge. "], "O": "atom 152", "is": "the most changed O within 4 Å", "neighbours_(and_how_many_O_each_metal_has)": "Zn at 1.94 Å (4 O), In at 2.13 Å (5 O), In at 2.27 Å (4 O), In at 2.38 Å (5 O)", "from_the_defect_Å": 3.78, "in_the_perfect_film": "Zn at 1.90 Å (4 O), In at 2.10 Å (6 O), In at 2.21 Å (6 O)", "moved_from_there_Å": 0.63, "initial-state_shift_in_r²SCAN_eV": 0.33, "of_which_the_change_from_the_perfect_film_eV": 0.62, "absorption_in_the_perfect_film": {"cross-section_in_Mb_at_every_0.5_eV_from_528_eV": {"r²SCAN, whole hole": "0.00 0.00 0.00 0.00 0.02 0.07 0.19 0.39 0.63 0.85 0.94 0.91 0.82 0.72 0.59 0.53 0.57 0.61 0.63 0.69 0.75 0.67 0.59 0.54 0.48 0.46 0.47 0.43 0.37 0.35 0.34 0.32 0.32 0.31 0.32 0.35 0.37 0.35 0.35 0.36 0.37", "r²SCAN, half a hole": "0.00 0.00 0.00 0.01 0.05 0.14 0.28 0.45 0.62 0.77 0.91 0.98 0.96 0.83 0.68 0.67 0.69 0.69 0.75 0.89 0.90 0.81 0.78 0.71 0.63 0.62 0.58 0.51 0.46 0.42 0.39 0.38 0.35 0.35 0.38 0.41 0.38 0.38 0.39 0.39 0.41", "LAK, whole hole": "0.00 0.00 0.00 0.00 0.02 0.08 0.21 0.42 0.66 0.87 0.92 0.90 0.82 0.68 0.54 0.51 0.56 0.60 0.62 0.66 0.71 0.63 0.55 0.52 0.46 0.44 0.46 0.43 0.37 0.36 0.33 0.31 0.31 0.30 0.32 0.36 0.36 0.35 0.35 0.35 0.36"}, "peaks_in_eV_(and_Mb)": {"r²SCAN, whole hole": "533.1 (0.94), 538.0 (0.75)", "r²SCAN, half a hole": "533.6 (0.99), 537.7 (0.92), 545.4 (0.41)", "LAK, whole hole": "533.0 (0.92), 537.9 (0.71)"}, "edge_eV": {"r²SCAN, whole hole": 531.17, "r²SCAN, half a hole": 530.92, "LAK, whole hole": 531.1}, "mean_energy_eV": {"r²SCAN, whole hole": 538.16, "r²SCAN, half a hole": 538.23, "LAK, whole hole": 538.12}}, "absorption_with_the_defect": {"cross-section_in_Mb_at_every_0.5_eV_from_528_eV": {"r²SCAN, whole hole": "0.00 0.00 0.00 0.00 0.00 0.04 0.16 0.41 0.71 0.92 0.87 0.70 0.65 0.68 0.66 0.63 0.62 0.70 0.80 0.87 0.80 0.64 0.58 0.53 0.48 0.42 0.40 0.41 0.41 0.40 0.37 0.33 0.29 0.29 0.32 0.33 0.34 0.35 0.35 0.33 0.32", "r²SCAN, half a hole": "0.00 0.00 0.00 0.00 0.02 0.11 0.30 0.55 0.82 0.93 0.83 0.72 0.74 0.80 0.76 0.67 0.70 0.82 0.97 1.03 0.96 0.86 0.77 0.69 0.61 0.53 0.52 0.52 0.52 0.48 0.42 0.35 0.33 0.36 0.37 0.38 0.39 0.39 0.37 0.35 0.36", "LAK, whole hole": "0.00 0.00 0.00 0.00 0.01 0.05 0.20 0.46 0.74 0.90 0.82 0.67 0.66 0.68 0.64 0.60 0.59 0.66 0.76 0.83 0.75 0.61 0.56 0.52 0.47 0.41 0.39 0.40 0.40 0.40 0.37 0.33 0.29 0.28 0.32 0.33 0.33 0.34 0.34 0.33 0.32"}, "peaks_in_eV_(and_Mb)": {"r²SCAN, whole hole": "532.6 (0.93), 534.6 (0.68), 537.5 (0.87), 546.7 (0.35)", "r²SCAN, half a hole": "532.5 (0.93), 534.5 (0.80), 537.4 (1.03), 546.1 (0.39)", "LAK, whole hole": "532.6 (0.90), 534.3 (0.68), 537.5 (0.83)"}, "edge_eV": {"r²SCAN, whole hole": 531.21, "r²SCAN, half a hole": 530.89, "LAK, whole hole": 531.11}, "mean_energy_eV": {"r²SCAN, whole hole": 538.15, "r²SCAN, half a hole": 538.15, "LAK, whole hole": 538.1}}, "change_from_the_perfect_film_eV": {"edge": {"r²SCAN, whole hole": 0.04, "r²SCAN, half a hole": -0.03, "LAK, whole hole": 0.01}, "mean energy": {"r²SCAN, whole hole": -0.01, "r²SCAN, half a hole": -0.07, "LAK, whole hole": -0.03}}, "run_times": ["r²SCAN ground state, with core levels and field gradients, in VASP, 2 runs (161 to 162 atoms): 581 to 640 s each on 16 vCPUs (AMD EPYC, Intel Xeon).", "r²SCAN single point with a core hole, and its absorption at that density, in VASP, 2 runs (161 to 162 atoms): 1,761 to 2,137 s each on 16 vCPUs (AMD EPYC).", "r²SCAN single point with half a core hole, and its absorption at that density, in VASP, 2 runs (161 to 162 atoms): 1,363 to 1,956 s each on 16 vCPUs (AMD EPYC, Intel Xeon).", "LAK single point with a core hole, and its absorption at that density, in VASP, 2 runs (161 to 162 atoms): 1,621 to 2,451 s each on 16 vCPUs (AMD EPYC).", "LAK ground state, with core levels and field gradients, in VASP, 2 runs (161 to 162 atoms): 615 to 660 s each on 16 vCPUs (Intel Xeon)."]}